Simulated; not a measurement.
{"formula": "Ge3(PO4)F3", "space_group": "P1", "property": "elastic stiffness", "method": {"name": "r²SCAN, from the stresses under strains of about 1% with the atoms relaxed, at 0 K", "program": "dft", "known_error": "In our tests of r²SCAN on semiconductors and insulators without moments, the bulk modulus was typically 6% from the measured one (167 crystals), and the shear modulus 4%, mostly too high (57)."}, "notes": ["The constants are the independent ones, in Voigt's notation, with x along a and y in the plane of a and b.", "The first three moduli are a polycrystal's, as Hill's means of Reuss's and Voigt's bounds, and they give the sound speeds and the Debye temperature. The hydrostatic bulk modulus is a single crystal's, in the limit of zero pressure. The minimum conductivity is Cahill's estimate of what vibrations alone would carry in the same solid fully disordered, at high temperature, and isn't the crystal's.", "An elastically stable crystal can still have unstable vibrations.", "The remaining notes are on the crystal's structure and ground state.", "The gap in r²SCAN is typically 20 to 30% too narrow, by our tests."], "caution": "Some of these results are doubtful; see the notes after them.", "structure": {"cell": {"a": 4.625, "b": 6.728, "c": 6.973, "alpha": 113.21, "beta": 104.53, "gamma": 102.87}, "sites": [["Ge", "1a", 0, 0, 0], ["Ge", "1a", 0.0281, 0.4015, 0.6592], ["Ge", "1a", 0.7539, 0.6857, 0.3051], ["P", "1a", 0.4536, -0.0039, 0.6116], ["O", "1a", 0.0987, 0.9638, 0.5747], ["O", "1a", 0.4508, 0.788, 0.4095], ["O", "1a", 0.6089, 0.9953, 0.8337], ["O", "1a", 0.6142, 0.2257, 0.62], ["F", "1a", 0.2047, 0.4433, 0.9397], ["F", "1a", 0.76, 0.8808, 0.1537], ["F", "1a", 0.8916, 0.6817, 0.7885]], "relaxed_in": "r²SCAN", "starting_structure": "a calculated one from the Alexandria database"}, "values": {"bulk_modulus_GPa": 13.0, "shear_modulus_GPa": 9.4, "young_modulus_GPa": 22.7, "poisson_ratio": 0.21, "elastically_stable": true, "elastic_constants_GPa": {"C11": 53.0, "C12": 7.0, "C13": 2.7, "C22": 19.4, "C23": 9.2, "C33": 25.1, "C44": 10.9, "C55": 12.2, "C66": 8.7, "C14": 1.7, "C15": 1.1, "C16": -1.7, "C24": -5.3, "C25": 0.9, "C26": -2.0, "C34": -5.3, "C35": 0.6, "C36": 2.4, "C45": 5.4, "C46": 2.9, "C56": 1.0}, "density_g_per_cm3": 3.41, "hydrostatic_bulk_modulus_GPa": 10.9, "bulk_modulus_bounds_GPa": [10.9, 15.0], "shear_modulus_bounds_GPa": [7.2, 11.6], "universal_anisotropy_index": 3.4, "bulk_over_shear_modulus": 1.38, "young_moduli_along_x_y_z_GPa": [48.2, 13.1, 17.3], "linear_compressibilities_along_x_y_z_per_TPa": [9.23, 47.0, 35.6], "longitudinal_sound_speed_km_per_s": 2.73, "transverse_sound_speed_km_per_s": 1.66, "mean_sound_speed_km_per_s": 1.84, "debye_temperature_K": 215, "minimum_lattice_thermal_conductivity_W_per_m_K": 0.52}, "ground_state": {"method": "r²SCAN", "program": "dft", "energy_above_hull_meV_per_atom": 16, "magnetic_order": "none"}, "notes_on_the_results": {"notes": ["The crystal is so anisotropic that its polycrystal's moduli are only a rough guide."]}, "run_times": {"this_property": ["r²SCAN relaxation in a fixed cell for the elastic constants, 13 runs (11 atoms, 120 k-points): from 14 s (3 steps) to 33 s (7 steps) on 16 vCPUs (AMD EPYC), summing to 5.5 min."]}}